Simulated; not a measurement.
{"formula": "Au2ZrGe", "space_group": "P4/mmm", "property": "orbital make-up of the electronic states", "method": {"name": "r²SCAN, with Löwdin's projections of the states", "program": "our DFT code", "known_error": "In our tests on 61 crystals, our DFT code and VASP agreed within 0.05 eV on a centre and 1 point on a share nine times in ten, but another choice of orbitals often changes a share by 10 to 60% of itself, and typically moves a centre by 0.1 eV, or by 0.3 for an early metal's d and 0.7 for a metal's p."}, "notes": ["Our DFT code projects the states on free atoms' orbitals, made orthogonal by Löwdin's method, and our own script averages over energy, so counts and shares are approximate.", "A shell's centre is the mean energy of the middle 80% of its filled states, over all its element's atoms, and its marks are the means around their 10% and 90% points. Its count includes its share of the bonds, so a formally empty shell has one too.", "Energies are from the Fermi level, and states are counted down to −12 eV, or −17 for Zr 4d, Ge 4s and Ge 4p. A shell may have gaps between its marks, so its centre is a mean and needn't be a level. Weight in a distant band can pull a mark far out, and the centre too.", "Densities of states are of both spins, and are converged to about 5%, except beside narrow peaks and in dips. Those at the Fermi level are averaged over about 0.1 eV, so beside a steep edge they take in its tail.", "The rest of the states lies in shells that aren't named, such as most elements' outer s, or in no orbital, as between the atoms. Most metals' empty p shells aren't projected on, so their neighbours' counts and shares take in part of that weight.", "These states are calculated without spin–orbit coupling, which would split Au 5d."], "structure": {"cell": {"a": 3.934, "c": 4.744}, "sites": [["Au", "2e", 0, 0.5, 0.5], ["Zr", "1a", 0, 0, 0], ["Ge", "1c", 0.5, 0.5, 0]], "relaxed_in": "r²SCAN", "starting_structure": "a calculated one from the Alexandria database"}, "values": {"filled_shells": {"Au 5d": {"electrons_per_atom": 9.6, "centre_eV": -4.74, "lower_mark_eV": -6.3, "upper_mark_eV": -2.8}, "Zr 4d": {"electrons_per_atom": 3.2, "centre_eV": -2.56, "lower_mark_eV": -6.8, "upper_mark_eV": -0.5}, "Ge 4s": {"electrons_per_atom": 1.5, "centre_eV": -8.51, "lower_mark_eV": -10.1, "upper_mark_eV": -3.3}, "Ge 4p": {"electrons_per_atom": 3.0, "centre_eV": -3.16, "lower_mark_eV": -6.4, "upper_mark_eV": -0.8}}, "states_at_the_fermi_level_per_eV_per_atom": 0.3, "mean_states_per_eV_per_atom_in_ranges_from_the_fermi_level": {"−1.5 to 0 eV": 0.56, "−0.3 to 0 eV": 0.27, "0 to 0.3 eV": 0.29, "0 to 1.5 eV": 0.43}, "shares_at_the_fermi_level_percent": {"Zr 4d": 53, "Au 5d": 18, "Ge 4p": 12, "Ge 4s": 1, "the rest": 16}, "states_at_the_fermi_level_per_eV_per_atom_of_its_element": {"Au 5d": 0.11, "Zr 4d": 0.63, "Ge 4s": 0.012, "Ge 4p": 0.14}}, "ground_state": {"method": "r²SCAN", "program": "our DFT code", "energy_above_hull_meV_per_atom": 100, "magnetic_order": "none"}, "notes_on_the_results": {"notes": ["Within 1.5 eV of the Fermi level the density of states, per eV and atom and averaged over about 0.1 eV, is highest (0.72) at −1.40 eV. Within 1.5 eV of the Fermi level it is lowest (0.26) at −0.10 eV."]}, "run_times": {"this_property": ["Our DFT code, r²SCAN single point with density of states (4 atoms, 648 k-points, 4,046-point k-mesh for the density of states): 33 s on 4 vCPUs (Intel Xeon)."]}}